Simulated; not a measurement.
{"formula": "Zn2Si2AsP3", "space_group": "C2", "property": "self-trapping of a carrier as a small polaron", "of": {"carrier": "electron"}, "method": {"name": "r²SCAN supercell at one k-point, searched from several distortions in PBEsol, with the carrier's self-interaction avoided by taking its energy from an orbital of the distorted, neutral cell and its forces from a run with a twentieth of it", "program": "VASP 6.6.1, with our DFT code for the permittivities", "known_error": "In 34 cases in oxides and halides, of which only three were free holes, it agreed with measurement on whether a carrier traps itself."}, "notes": ["A starting distortion around a single atom was calculated for Si and Zn, and for no other element.", "Only a few of the crystal's bonds and sites were distorted, so a trap elsewhere isn't ruled out.", "The remaining notes are on the crystal's structure and ground state.", "The gap in r²SCAN is typically 20 to 30% too narrow, by our tests."], "values": {"trapping_energy_eV": 0.0}, "structure": {"cell": {"a": 11.867, "b": 5.424, "c": 5.443, "beta": 116.99}, "sites": [["Zn", "4c", 0.1287, 0, 0.8704], ["Si", "4c", 0.1269, 0.5136, 0.3824], ["As", "2a", 0, 0.2698, 0], ["P", "2b", 0, 0.7427, 0.5], ["P", "4c", 0.2499, 0.7595, 0.268]], "relaxed_in": "r²SCAN", "starting_structure": "a calculated one from the Materials Project"}, "ground_state": {"method": "r²SCAN", "program": "our DFT code", "energy_above_hull_meV_per_atom": 4, "magnetic_order": "none"}, "notes_on_the_results": {"notes": ["The supercell has 48 atoms, and its images lie 10.1 Å apart. In that cell, at one k-point, VASP relaxed three starting distortions with PBEsol, in which none bound the electron, and then the likeliest of them with r²SCAN. In r²SCAN, at that k-point, the undistorted cell's lowest empty orbital is 40% on Zn, 26% on Si, 21% on P and 13% on As, counting only what lies within spheres about the atoms, which would miss much of it if it is s-like.", "No self-trapped electron was found. From the likeliest starting structure it spread through the cell in both functionals, even when the forces that it exerts on the atoms were artificially increased. So the trapping energy is given as 0. A large polaron, wider than the cell, isn't ruled out."]}, "run_times": {"this_property": ["Our DFT code, r²SCAN single point (8 atoms, 60 k-points): 5 s on 4 vCPUs (Intel Xeon).", "Our DFT code, r²SCAN DFPT Γ-point phonons, permittivity and Born charges with their ground state (8 atoms, 128 k-points, 320-point k-mesh for the field's response in a reduced basis): 3.0 min on 16 vCPUs (Intel Xeon)."]}}